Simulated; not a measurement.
{"formula": "CdGa4Bi4S", "space_group": "R3m", "property": "plasma frequency and Fermi velocity", "method": {"name": "r²SCAN+rVV10", "program": "The DFT code and BoltzTraP2 26.3.1", "known_error": "In our tests on 28 metals, its plasma frequencies missed the measured ones by 13% in the median and were mostly too high, most of all in the magnets Fe and FeSn, at 1.7 and 2.6 times the measured."}, "caution": "Some of these results are doubtful; see the notes after them.", "structure": {"cell": {"a": 4.414, "c": 53.722}, "sites": [["Cd", "3a", 0, 0, 0], ["Ga", "3a", 0, 0, 0.1946], ["Ga", "3a", 0, 0, 0.3915], ["Ga", "3a", 0, 0, 0.5962], ["Ga", "3a", 0, 0, 0.7929], ["Bi", "3a", 0, 0, 0.1436], ["Bi", "3a", 0, 0, 0.5453], ["Bi", "3a", 0, 0, 0.742], ["Bi", "3a", 0, 0, 0.9468], ["S", "3a", 0, 0, 0.3483]], "relaxed_in": "r²SCAN+rVV10", "starting_structure": "a calculated one, made by putting other elements into a structure from the Materials Project or the Crystallography Open Database and relaxing it with the learned potential PET-OMat"}, "values": {"plasma_frequency_eV": null, "rms_fermi_velocity_1e5_m_per_s": null, "resistivity_times_mean_free_path_1e-16_ohm_m2": null}, "ground_state": {"method": "r²SCAN+rVV10", "program": "dft", "energy_above_hull_meV_per_atom": 23, "magnetic_order": "none"}, "notes_on_the_results": {"notes": ["BoltzTraP2 interpolated the bands from 1403 irreducible k-points. The sums over the Fermi surface are at 300 K, without spin–orbit coupling. The plasma frequency is Drude's, unscreened. All electrons are taken to have one mean free path λ, which isn't calculated. Correlations that make electrons heavier are left out. The figures below failed a check, so they are only a guide, and aren't given as values.", "The plasma frequency is 0.43 eV in the ab plane and 0.09 along c, with a root mean square of 0.36. The root-mean-square velocity is 2.90 × 10⁵ m/s.", "The resistivity times λ is 934 × 10⁻¹⁶ Ω m² in the ab plane and 13000 along c, with a harmonic mean of 1400. A product of over 999 isn't given as a value, since it is only rough, and the k-mesh's noise can make it far too low.", "With under 0.02 states per eV and atom at the Fermi level the sums are unsure, since the k-meshes may miss or misjudge such small pockets of carriers.", "A plasma frequency under 0.2 eV may be mostly the k-mesh's noise.", "The remaining notes are on the crystal's structure and ground state.", "The ground state's bands, in r²SCAN+rVV10, touch or overlap only slightly, and that functional can close a real gap."]}, "run_times": {"this_property": ["r²SCAN+rVV10 single point with band energies, 9 runs (10 atoms, 196 k-points): from 11 s (bands at 32 k-points) to 1.7 min (bands at 1,403 k-points) on 16 vCPUs (AMD EPYC), summing to 5.6 min.", "BoltzTraP2, band interpolation and Boltzmann transport, 5 runs (10 atoms, 8 bands): from 3 s (32 irreducible k-points) to 16 s (1,403 irreducible k-points) on 4 vCPUs (AMD EPYC), summing to 31 s.", "Together these used 92 vCPU-minutes."]}}